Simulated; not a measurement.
{"formula": "Ca5Al4", "space_group": "C2/m", "property": "Bader charges", "method": {"name": "r²SCAN, with Bader's analysis of the density", "program": "our DFT code", "known_error": "In our tests on over 100 crystals, our DFT code's and VASP's mean charges of an element differed by 0.01 e in the median, and by about 0.3 e at most, in perchlorates, where our DFT code's match a calculation with all the electrons."}, "notes": ["Sites are numbered by element in the order of the structure's list, and are given only where an element's atoms differ by 0.05 e or more.", "A Bader charge is not an oxidation state: in a salt it's usually smaller, and in an alloy it also counts how the atoms share the space.", "Our own script averages the atoms' charges, and gives any maximum of the density on a bond between two like atoms of a non-metal or metalloid to those atoms.", "Electrons between the atoms, as in an electride, count as an atom's unless the density has a maximum there."], "structure": {"cell": {"a": 11.03, "b": 4.848, "c": 10.847, "beta": 114.16}, "sites": [["Ca", "2a", 0, 0, 0], ["Ca", "4i", 0.1039, 0, 0.3973], ["Ca", "4i", 0.2488, 0, 0.8275], ["Al", "4i", 0.3948, 0, 0.382], ["Al", "4i", 0.4425, 0, 0.167]], "relaxed_in": "r²SCAN", "starting_structure": "a calculated one from the Alexandria database"}, "values": {"mean_charges_e": {"Ca": 1.29, "Al": -1.62}, "charges_of_unlike_sites_e": {"Ca1": 1.23, "Ca2": 1.33, "Ca3": 1.29, "Al1": -1.45, "Al2": -1.79}, "mean_basin_volumes_Å3": {"Ca": 17.4, "Al": 44.5}}, "ground_state": {"method": "r²SCAN", "program": "our DFT code", "energy_above_hull_meV_per_atom": 56, "magnetic_order": "none"}, "run_times": {"this_property": ["Our DFT code, r²SCAN single point with Bader charges (9 atoms, 400 k-points): 10 s on 16 vCPUs (AMD EPYC)."]}}